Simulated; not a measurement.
{"material": "amorphous B₁O₁.₂₉N₀.₁₄ on monolayer MoSe₂", "family": "amorphous insulators on monolayer channels", "design": {"channel": "MoSe2", "host": "B", "guest": null, "share": 0.4, "nitrogen": 0.1}, "what": "one periodic stack of amorphous B₁O₁.₂₉N₀.₁₄ and monolayer MoSe₂, with two interfaces", "formula": "Mo12B66H8N10O88Se24", "method": "A stack is periodic, with one perfect trigonal prismatic sheet of 12 formula units between the two faces of a film of the insulator. The film was melted and quenched alone by the learned potential PET-MAD, with every mass set to 25 u, and four hydrogens on each face, which extra anions balance (two H₂O in an oxide). Restraints kept it within 21 Å, the anions apart, and each hydrogen on an anion near its face. That potential, with D3's dispersion, laid the sheet on the film and set the stack's height. Then r²SCAN+rVV10 relaxed its atoms for up to about eight steps at Γ, and r²SCAN at one other k-point lined up the sheet and the film's middle by the potentials at their atoms. The insulator's edges are medians over 6 cells of the glass alone, which PET-MAD quenched and r²SCAN relaxed. They are from PBE0 with 1/ε∞ of exact exchange, in one snapshot of PET-MAD's zero-point and 300 K vibrations. The sheet is cut from the 2H crystal, as r²SCAN+rVV10 relaxes that. Its edges are the free sheet's in HSE06, each moved as spin–orbit coupling moves r²SCAN's. The code is our DFT code, but for the crystal, the spin–orbit shifts and the glass's ε∞, which are VASP's.", "check_against_measurements": {"summary": "This method failed its check, against 20 barriers for holes by photoemission on MoS₂ and WS₂ of one or more layers. A change of insulator was 1.31 eV off (root mean square), where 0.5 was allowed and predicting no change gives 1.28. The values were 1.0 eV off, and the worst, one each of TiO₂ and ZnO, 2.5 eV. Three changes of channel on silica were 0.95 eV off, against 0.57. Six conduction edges by internal photoemission were from 0.4 eV too low to 1.4 eV too high. These figures are from before hydrogen was tethered to the anions in the melt. The channel's gap, which the barrier for electrons subtracts, is unchecked, as are the density, the permittivity and the bonds.", "properties": {}}, "caveats": ["The barriers rest on the dipoles of the film's faces, which the potential and the assumed amount of hydrogen set, and the standard errors leave that out. The potential feels no long-range field, and nothing keeps a film unpolarised. So a stack's barriers are for the film's middle, between faces whose own can differ by 2 eV. An insulator that is grown on a sheet may meet it quite differently, and its screening of the sheet's gap isn't included.", "A stack has a gap if r²SCAN gives it over 0.3 eV at its one k-point. The others are averaged in, and the mean is unsound if they are the majority.", "By our own rule, a cell is partly crystallised if its cations' strongest Bragg peak is over half a perfect crystal's. Glassy ones have 0.15 to 0.4 of it, and some lie between.", "The hybrid's gaps of these glasses can miss those of real films by about 2 eV either way. Silica's is 9.9 eV against a measured 8.9 (Afanas'ev and Stesmans, 2000).", "The quick quench leaves defects in some films, such as molecules of water, or silicon with under four anions."], "this_stack": {"electron_barrier_ev": 4.483, "hole_barrier_ev": 3.043, "r2scan_gap_at_one_k_point_ev": 0.013}, "mean_of_all_stacks": {"electron_barrier_ev": 2.998, "hole_barrier_ev": 4.526, "percent_with_a_gap": 75.0}, "partly_crystallised": false, "strongest_bragg_peak_of_the_cations": 0.115, "closest_pair_across_without_hydrogen": {"atoms": "Se–O", "angstrom": 3.05}, "hydrogens_on_no_anion": 0, "oxygens_with_two_or_more_hydrogens": 1, "quench_ps": 14.4, "structure_from_learned_potential": {"lattice_angstrom": [[11.46, 0.0, 0.0], [-5.73, 9.924, 0.0], [0.0, 0.0, 26.707]], "sites_fractional": [["Mo", 0.1637, 0.6747, 0.0574], ["Se", 0.83, 0.3407, 0.9958], ["Se", 0.8294, 0.3396, 0.1191], ["Mo", 0.3295, 0.0069, 0.0571], ["Se", 0.9971, 0.6747, 0.9952], ["Se", 0.9966, 0.674, 0.1193], ["Mo", 0.1636, 0.1742, 0.0575], ["Se", 0.8304, 0.8406, 0.9953], ["Se", 0.8306, 0.8407, 0.1194], ["Mo", 0.3306, 0.5073, 0.0576], ["Se", 0.9967, 0.1733, 0.9958], ["Se", 0.9966, 0.1735, 0.1198], ["Mo", 0.4968, 0.8399, 0.0572], ["Se", 0.163, 0.5071, 0.996], ["Se", 0.1634, 0.5075, 0.1194], ["Mo", 0.4971, 0.3424, 0.0567], ["Se", 0.1633, 0.0078, 0.9952], ["Se", 0.1637, 0.0075, 0.1194], ["Mo", 0.664, 0.6743, 0.0573], ["Se", 0.3295, 0.3405, 0.9953], ["Se", 0.3307, 0.3411, 0.1193], ["Mo", 0.8302, 0.0065, 0.0575], ["Se", 0.4972, 0.6733, 0.9956], ["Se", 0.4973, 0.6742, 0.1194], ["Mo", 0.6636, 0.173, 0.057], ["Se", 0.3307, 0.8409, 0.9954], ["Se", 0.3301, 0.8407, 0.1192], ["Mo", 0.8301, 0.5077, 0.0575], ["Se", 0.497, 0.174, 0.995], ["Se", 0.497, 0.1759, 0.1179], ["Mo", 0.997, 0.8411, 0.0573], ["Se", 0.6645, 0.5085, 0.9949], ["Se", 0.6633, 0.5074, 0.1193], ["Mo", 0.9965, 0.3397, 0.0576], ["Se", 0.6637, 0.0061, 0.995], ["Se", 0.663, 0.0065, 0.119], ["O", 0.5477, 0.4763, 0.7095], ["B", 0.3772, 0.5288, 0.5282], ["B", 0.5331, 0.1918, 0.6563], ["O", 0.4536, 0.6435, 0.3631], ["O", 0.7157, 0.0846, 0.3466], ["B", 0.2864, 0.7468, 0.286], ["B", 0.4678, 0.3735, 0.5276], ["O", 0.2178, 0.3953, 0.6521], ["B", 0.7643, 0.6838, 0.8267], ["B", 0.6911, 0.6816, 0.5848], ["B", 0.7387, 0.1795, 0.3116], ["B", 0.4179, 0.8313, 0.8513], ["O", 0.8059, 0.6709, 0.4384], ["B", 0.1949, 0.0898, 0.4977], ["O", 0.7102, 0.4475, 0.6613], ["N", 0.6995, 0.7294, 0.692], ["N", 0.486, 0.7618, 0.8657], ["B", 0.7583, 0.7562, 0.4359], ["O", 0.9785, 0.968, 0.8762], ["O", 0.7994, 0.4606, 0.2201], ["O", 0.3023, 0.9481, 0.4275], ["O", 0.9699, 0.9879, 0.6022], ["B", 0.6435, 0.417, 0.8351], ["B", 0.459, 0.7035, 0.7488], ["O", 0.368, 0.1275, 0.8741], ["O", 0.535, 0.6813, 0.279], ["O", 0.5788, 0.3452, 0.4256], ["N", 0.5692, 0.5108, 0.3705], ["O", 0.5253, 0.2632, 0.6968], ["B", 0.9061, 0.5165, 0.2431], ["B", 0.5859, 0.7571, 0.8323], ["O", 0.1394, 0.1373, 0.4055], ["N", 0.3591, 0.6233, 0.5013], ["B", 0.0529, 0.186, 0.4037], ["O", 0.2654, 0.2175, 0.2782], ["O", 0.215, 0.2646, 0.7192], ["B", 0.1875, 0.3291, 0.85], ["O", 0.8769, 0.9073, 0.7471], ["B", 0.944, 0.0411, 0.7385], ["O", 0.4814, 0.0418, 0.2223], ["O", 0.1723, 0.9651, 0.4966], ["O", 0.081, 0.7991, 0.2667], ["B", 0.6977, 0.8182, 0.6534], ["O", 0.5052, 0.3436, 0.8268], ["O", 0.7022, 0.4388, 0.3219], ["O", 0.5787, 0.3645, 0.5144], ["B", 0.8768, 0.4316, 0.444], ["O", 0.8902, 0.1098, 0.8741], ["B", 0.1063, 0.5733, 0.5855], ["N", 0.1466, 0.9143, 0.8462], ["B", 0.1532, 0.2421, 0.7637], ["B", 0.6172, 0.3167, 0.301], ["O", 0.766, 0.3803, 0.4745], ["O", 0.0885, 0.5085, 0.3763], ["O", 0.7785, 0.7049, 0.5462], ["B", 0.0792, 0.8151, 0.3765], ["B", 0.9616, 0.2327, 0.2889], ["B", 0.815, 0.9901, 0.4243], ["O", 0.9067, 0.7532, 0.8409], ["O", 0.3329, 0.4852, 0.576], ["O", 0.2216, 0.8227, 0.7778], ["B", 0.2429, 0.2993, 0.6707], ["B", 0.7222, 0.5118, 0.6173], ["N", 0.9556, 0.6788, 0.5069], ["O", 0.4344, 0.9519, 0.7406], ["O", 0.9181, 0.1074, 0.4069], ["B", 0.5957, 0.3988, 0.691], ["O", 0.1233, 0.6923, 0.5689], ["B", 0.2531, 0.0515, 0.8435], ["B", 0.9321, 0.6809, 0.4512], ["O", 0.2936, 0.2319, 0.6443], ["B", 0.1266, 0.1366, 0.2753], ["O", 0.7152, 0.3472, 0.8348], ["B", 0.1924, 0.8814, 0.4619], ["O", 0.0858, 0.9092, 0.3442], ["B", 0.0872, 0.9049, 0.2926], ["O", 0.5834, 0.1572, 0.7821], ["B", 0.2076, 0.8349, 0.8283], ["B", 0.5491, 0.6225, 0.3858], ["O", 0.1903, 0.773, 0.4874], ["O", 0.5659, 0.7677, 0.781], ["O", 0.7529, 0.8317, 0.2535], ["O", 0.3403, 0.0584, 0.285], ["O", 0.5167, 0.0178, 0.3944], ["B", 0.5732, 0.6054, 0.7046], ["O", 0.6342, 0.5587, 0.6087], ["O", 0.072, 0.9986, 0.2666], ["O", 0.6431, 0.2137, 0.2999], ["B", 0.4085, 0.9283, 0.4224], ["O", 0.2031, 0.3417, 0.7996], ["O", 0.3817, 0.2894, 0.5628], ["O", 0.6258, 0.1504, 0.6547], ["B", 0.367, 0.1901, 0.2819], ["N", 0.28, 0.7945, 0.8619], ["B", 0.3757, 0.7197, 0.4731], ["B", 0.5055, 0.0201, 0.7821], ["B", 0.404, 0.9957, 0.2647], ["O", 0.6879, 0.9735, 0.4229], ["B", 0.0879, 0.7125, 0.522], ["B", 0.0008, 0.0944, 0.8724], ["B", 0.0394, 0.0484, 0.5662], ["O", 0.3206, 0.6529, 0.2984], ["O", 0.1285, 0.2055, 0.8738], ["O", 0.7071, 0.5457, 0.8453], ["O", 0.412, 0.8179, 0.4416], ["O", 0.0234, 0.5719, 0.2649], ["B", 0.121, 0.7065, 0.276], ["B", 0.2505, 0.4821, 0.613], ["O", 0.9901, 0.4533, 0.5743], ["B", 0.8629, 0.208, 0.8612], ["O", 0.3448, 0.7155, 0.7509], ["O", 0.2895, 0.1439, 0.8036], ["B", 0.8521, 0.6383, 0.5444], ["O", 0.7226, 0.6513, 0.3047], ["B", 0.6886, 0.228, 0.8138], ["O", 0.295, 0.194, 0.4701], ["B", 0.6418, 0.3677, 0.4713], ["O", 0.9265, 0.347, 0.4324], ["B", 0.4372, 0.6579, 0.3136], ["O", 0.4934, 0.9513, 0.8253], ["O", 0.7203, 0.9437, 0.6638], ["B", 0.7784, 0.776, 0.7381], ["O", 0.4535, 0.1735, 0.6156], ["B", 0.3765, 0.2336, 0.6079], ["B", 0.7402, 0.2055, 0.6259], ["O", 0.4614, 0.6193, 0.7134], ["O", 0.7606, 0.3019, 0.5911], ["O", 0.722, 0.0615, 0.2462], ["B", 0.6635, 0.533, 0.3326], ["B", 0.5048, 0.384, 0.3984], ["B", 0.862, 0.4293, 0.5809], ["O", 0.6692, 0.7786, 0.6037], ["O", 0.0539, 0.8173, 0.4272], ["O", 0.4506, 0.4735, 0.5067], ["N", 0.044, 0.1928, 0.279], ["O", 0.2416, 0.4447, 0.8777], ["O", 0.1054, 0.3217, 0.3979], ["O", 0.6859, 0.741, 0.8496], ["B", 0.2705, 0.212, 0.4219], ["O", 0.8351, 0.1703, 0.6343], ["B", 0.8271, 0.0708, 0.665], ["O", 0.9279, 0.1083, 0.6992], ["O", 0.3892, 0.8791, 0.2837], ["O", 0.0932, 0.7103, 0.3587], ["O", 0.0379, 0.1215, 0.7738], ["O", 0.3689, 0.3028, 0.3914], ["O", 0.9218, 0.3285, 0.8859], ["O", 0.7712, 0.177, 0.8237], ["O", 0.2027, 0.5702, 0.6131], ["O", 0.7512, 0.6789, 0.7722], ["B", 0.669, 0.7186, 0.2803], ["O", 0.1159, 0.1206, 0.5289], ["O", 0.8759, 0.2725, 0.2997], ["B", 0.0382, 0.3907, 0.4027], ["O", 0.839, 0.8927, 0.4426], ["O", 0.4956, 0.2968, 0.2827], ["N", 0.9448, 0.5668, 0.4254], ["B", 0.6396, 0.0265, 0.3884], ["O", 0.6271, 0.7122, 0.4208], ["B", 0.4036, 0.2194, 0.8336], ["B", 0.0414, 0.5932, 0.3878], ["B", 0.3312, 0.8254, 0.7552], ["N", 0.8254, 0.5357, 0.5816], ["B", 0.0054, 0.8759, 0.8526], ["H", 0.7278, 0.9799, 0.2496], ["H", 0.8472, 0.8583, 0.2547], ["H", 0.506, 0.1323, 0.2128], ["H", 0.6342, 0.0341, 0.2319], ["H", 0.4384, 0.6825, 0.889], ["H", 0.2356, 0.7467, 0.8939], ["H", 0.8844, 0.3832, 0.8742], ["H", 0.2107, 0.4248, 0.9117]]}, "structure_after_r2scan": {"lattice_angstrom": [[11.46, 0.0, 0.0], [-5.73, 9.924, 0.0], [0.0, 0.0, 26.707]], "sites_fractional": [["Mo", 0.1611, 0.6453, 0.0508], ["Se", 0.8276, 0.3105, 0.9881], ["Se", 0.828, 0.3104, 0.113], ["Mo", 0.3271, 0.9778, 0.0504], ["Se", 0.994, 0.6444, 0.9884], ["Se", 0.9935, 0.6434, 0.1132], ["Mo", 0.1616, 0.1447, 0.0505], ["Se", 0.8285, 0.8115, 0.9878], ["Se", 0.8274, 0.8107, 0.1131], ["Mo", 0.3276, 0.4781, 0.0509], ["Se", 0.9938, 0.1437, 0.9885], ["Se", 0.9943, 0.1438, 0.113], ["Mo", 0.4949, 0.8111, 0.0506], ["Se", 0.1603, 0.4781, 0.9888], ["Se", 0.1606, 0.478, 0.1132], ["Mo", 0.4953, 0.3125, 0.0499], ["Se", 0.1595, 0.9766, 0.9883], ["Se", 0.1614, 0.9782, 0.1132], ["Mo", 0.6618, 0.6449, 0.0502], ["Se", 0.3278, 0.3122, 0.9881], ["Se", 0.3287, 0.3115, 0.1128], ["Mo", 0.8271, 0.9769, 0.0506], ["Se", 0.4945, 0.6443, 0.9881], ["Se", 0.4951, 0.6445, 0.113], ["Mo", 0.6622, 0.1444, 0.0507], ["Se", 0.3282, 0.8116, 0.9884], ["Se", 0.3279, 0.8115, 0.1129], ["Mo", 0.8269, 0.4768, 0.0507], ["Se", 0.4957, 0.1444, 0.9881], ["Se", 0.4949, 0.1464, 0.1119], ["Mo", 0.9941, 0.8107, 0.051], ["Se", 0.6622, 0.4786, 0.9876], ["Se", 0.6611, 0.4783, 0.1128], ["Mo", 0.994, 0.3103, 0.0507], ["Se", 0.6613, 0.9775, 0.9879], ["Se", 0.661, 0.9774, 0.1131], ["O", 0.5547, 0.5018, 0.7143], ["B", 0.3611, 0.552, 0.5307], ["B", 0.5413, 0.221, 0.6558], ["O", 0.4411, 0.6195, 0.3659], ["O", 0.7001, 0.067, 0.3371], ["B", 0.2697, 0.7208, 0.2868], ["B", 0.4747, 0.4177, 0.5231], ["O", 0.2549, 0.4328, 0.662], ["B", 0.7603, 0.715, 0.8358], ["B", 0.7201, 0.71, 0.5891], ["B", 0.7144, 0.1468, 0.2955], ["B", 0.4179, 0.87, 0.8554], ["O", 0.804, 0.6524, 0.4424], ["B", 0.2008, 0.0737, 0.5], ["O", 0.7185, 0.471, 0.667], ["N", 0.7172, 0.7535, 0.6983], ["N", 0.4924, 0.8054, 0.8686], ["B", 0.7541, 0.7345, 0.4335], ["O", 0.9943, 0.0072, 0.8775], ["O", 0.7913, 0.4332, 0.2105], ["O", 0.2956, 0.933, 0.4213], ["O", 0.9981, 0.0059, 0.6171], ["B", 0.6464, 0.4512, 0.8516], ["B", 0.4767, 0.7482, 0.7512], ["O", 0.3252, 0.1372, 0.898], ["O", 0.5246, 0.6784, 0.2823], ["O", 0.5712, 0.3295, 0.4257], ["N", 0.559, 0.4884, 0.3671], ["O", 0.5239, 0.2864, 0.6964], ["B", 0.8962, 0.4896, 0.2346], ["B", 0.5964, 0.8056, 0.8358], ["O", 0.1314, 0.1155, 0.4043], ["N", 0.3063, 0.6234, 0.5072], ["B", 0.0439, 0.1632, 0.4017], ["O", 0.2397, 0.1875, 0.2741], ["O", 0.2334, 0.2658, 0.7181], ["B", 0.2184, 0.3632, 0.8469], ["O", 0.8976, 0.9254, 0.7546], ["B", 0.9646, 0.0594, 0.7465], ["O", 0.4434, 0.9997, 0.2195], ["O", 0.1757, 0.9473, 0.4945], ["O", 0.069, 0.7733, 0.2637], ["B", 0.7227, 0.8445, 0.6588], ["O", 0.5201, 0.3499, 0.87], ["O", 0.6831, 0.4187, 0.3118], ["O", 0.5909, 0.4235, 0.5066], ["B", 0.8666, 0.4127, 0.4487], ["O", 0.9069, 0.1473, 0.8593], ["B", 0.1191, 0.5891, 0.5922], ["N", 0.1451, 0.9343, 0.8467], ["B", 0.1814, 0.2579, 0.7639], ["B", 0.5967, 0.2944, 0.2924], ["O", 0.755, 0.3726, 0.478], ["O", 0.0628, 0.4728, 0.376], ["O", 0.8089, 0.7298, 0.5509], ["B", 0.0691, 0.7887, 0.3745], ["B", 0.9428, 0.2101, 0.2819], ["B", 0.8069, 0.9642, 0.4121], ["O", 0.9026, 0.7768, 0.851], ["O", 0.3424, 0.5175, 0.5811], ["O", 0.2262, 0.8528, 0.7768], ["B", 0.269, 0.3239, 0.6724], ["B", 0.7355, 0.5338, 0.6223], ["N", 0.9639, 0.6722, 0.5089], ["O", 0.4469, 0.9977, 0.7486], ["O", 0.9091, 0.0841, 0.3955], ["B", 0.5998, 0.4227, 0.6944], ["O", 0.1423, 0.7058, 0.5696], ["B", 0.252, 0.0716, 0.8546], ["B", 0.9289, 0.6612, 0.4537], ["O", 0.3104, 0.2617, 0.6391], ["B", 0.1013, 0.105, 0.2724], ["O", 0.7328, 0.4067, 0.8347], ["B", 0.1877, 0.8708, 0.4552], ["O", 0.0713, 0.8798, 0.3421], ["B", 0.0695, 0.8753, 0.2904], ["O", 0.5812, 0.2052, 0.7914], ["B", 0.2052, 0.8576, 0.8265], ["B", 0.5392, 0.5982, 0.386], ["O", 0.1949, 0.7537, 0.4839], ["O", 0.5797, 0.8191, 0.7847], ["O", 0.7437, 0.8416, 0.2646], ["O", 0.3203, 0.0347, 0.2856], ["O", 0.5064, 0.9924, 0.3881], ["B", 0.5868, 0.6337, 0.7111], ["O", 0.6522, 0.5854, 0.6117], ["O", 0.0464, 0.9658, 0.2656], ["O", 0.6221, 0.1921, 0.2881], ["B", 0.4042, 0.9132, 0.42], ["O", 0.2352, 0.3653, 0.7963], ["O", 0.397, 0.3256, 0.558], ["O", 0.6254, 0.1688, 0.6588], ["B", 0.3443, 0.1651, 0.2791], ["N", 0.2747, 0.8112, 0.8609], ["B", 0.3085, 0.7276, 0.4809], ["B", 0.5063, 0.0681, 0.7911], ["B", 0.3777, 0.9667, 0.2652], ["O", 0.6782, 0.9414, 0.409], ["B", 0.0937, 0.7046, 0.5231], ["B", 0.0172, 0.1333, 0.8674], ["B", 0.0653, 0.0479, 0.5789], ["O", 0.3039, 0.6296, 0.3023], ["O", 0.1429, 0.2459, 0.8736], ["O", 0.6813, 0.5787, 0.8575], ["O", 0.4067, 0.8147, 0.4486], ["O", 0.0138, 0.5472, 0.2565], ["B", 0.1078, 0.6789, 0.2707], ["B", 0.2693, 0.5127, 0.622], ["O", 0.0029, 0.469, 0.5824], ["B", 0.889, 0.2544, 0.851], ["O", 0.3633, 0.7613, 0.7485], ["O", 0.3301, 0.1697, 0.8189], ["B", 0.8689, 0.6503, 0.5488], ["O", 0.7079, 0.637, 0.3017], ["B", 0.6975, 0.2809, 0.8172], ["O", 0.287, 0.1788, 0.4699], ["B", 0.6402, 0.3787, 0.4699], ["O", 0.9127, 0.3242, 0.4383], ["B", 0.4239, 0.6411, 0.3172], ["O", 0.4861, 0.9998, 0.8357], ["O", 0.7371, 0.9665, 0.6703], ["B", 0.7914, 0.7983, 0.7454], ["O", 0.4812, 0.2193, 0.6112], ["B", 0.3979, 0.2723, 0.603], ["B", 0.747, 0.2255, 0.6346], ["O", 0.4811, 0.6561, 0.7204], ["O", 0.7722, 0.319, 0.598], ["O", 0.6874, 0.0455, 0.2475], ["B", 0.6471, 0.5127, 0.3267], ["B", 0.4967, 0.362, 0.3955], ["B", 0.8748, 0.4456, 0.5885], ["O", 0.7061, 0.8116, 0.6085], ["O", 0.0553, 0.7995, 0.4265], ["O", 0.4388, 0.5081, 0.5052], ["N", 0.0178, 0.16, 0.274], ["O", 0.2898, 0.4826, 0.8721], ["O", 0.0937, 0.2988, 0.4048], ["O", 0.6948, 0.7894, 0.8548], ["B", 0.2624, 0.1907, 0.4207], ["O", 0.8438, 0.1977, 0.6491], ["B", 0.8381, 0.0951, 0.6769], ["O", 0.9362, 0.1303, 0.7123], ["O", 0.3681, 0.8548, 0.2869], ["O", 0.074, 0.6785, 0.358], ["O", 0.071, 0.1371, 0.7783], ["O", 0.3611, 0.2772, 0.3891], ["O", 0.9761, 0.3801, 0.8696], ["O", 0.778, 0.2261, 0.8235], ["O", 0.2099, 0.5907, 0.6246], ["O", 0.7492, 0.7021, 0.7813], ["B", 0.6587, 0.7157, 0.2841], ["O", 0.1399, 0.1027, 0.5394], ["O", 0.8564, 0.2514, 0.2882], ["B", 0.0205, 0.3626, 0.4066], ["O", 0.8365, 0.8719, 0.432], ["O", 0.4712, 0.2734, 0.2775], ["N", 0.9407, 0.5474, 0.4293], ["B", 0.6288, 0.0023, 0.3781], ["O", 0.6203, 0.6838, 0.4213], ["B", 0.4077, 0.235, 0.8617], ["B", 0.0253, 0.5644, 0.3883], ["B", 0.345, 0.8672, 0.7566], ["N", 0.84, 0.5528, 0.5878], ["B", 0.0063, 0.902, 0.8572], ["H", 0.7014, 0.9689, 0.2553], ["H", 0.8398, 0.8736, 0.2655], ["H", 0.4639, 0.0866, 0.2066], ["H", 0.5961, 0.0116, 0.234], ["H", 0.4467, 0.7219, 0.8902], ["H", 0.2211, 0.7265, 0.8814], ["H", 0.946, 0.4424, 0.8606], ["H", 0.2606, 0.4701, 0.9065]]}, "definitions": "The barrier for holes is the channel's valence edge less the insulator's, and that for electrons is the insulator's conduction edge less the channel's. By our own rule, the glass's valence edge passes over one filled level for every 20 anions, which in oxides usually puts it 0.2 to 0.7 eV under the highest, and with nitrogen can put it further. Its conduction edge passes over up to as many empty levels that are spread over fewer than ten atoms.", "run_times": ["r²SCAN and HSE06 on the channel in our DFT code, 2 runs (3 to 12 atoms): 10 to 58 s each on 16 vCPUs (AMD EPYC).", "melt, quench and vibrations of the glass with PET-MAD, 6 runs (136 atoms): 3,116 to 3,662 s each on 4 vCPUs (AMD EPYC).", "r²SCAN relaxation of the glass in our DFT code, 6 runs (136 atoms): 267 to 614 s each on 16 vCPUs (AMD EPYC).", "levels of the glass in our DFT code, once with HSE06 and twice with dielectric-dependent PBE0, 6 runs (136 atoms): 263 to 459 s each on 16 vCPUs (AMD EPYC, Intel Xeon).", "melt and quench of the film with PET-MAD, 16 runs (172 atoms): 2,435 to 3,441 s each on 4 vCPUs (AMD EPYC).", "relaxation of the sheet on the film with PET-MAD and D3, 16 runs (208 atoms): 508 to 1,264 s each on 4 vCPUs (AMD EPYC).", "r²SCAN+rVV10 relaxation of the stack in our DFT code, 16 runs (208 atoms): 75 to 207 s each on 16 vCPUs (AMD EPYC, Intel Xeon)."]}